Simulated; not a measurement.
{"formula": "Y2ScCu2", "space_group": "P4/mbm", "property": "magnetic ground state among collinear orders", "method": {"name": "r²SCAN", "program": "dft", "known_error": "On metals with no moment on V to Ni or in an f shell in our tests, it told rightly whether a magnet has a net moment or is an antiferromagnet in 4 of 7, gave moments to 7 of 18 that have no magnetic order, and made weak magnets' moments several times too large. Its competing phases and elements may have used any of our builds. Put on one zero, their energies agreed within 0.13 meV per atom in nine of ten, but about one magnetic run in fifty ended in another state."}, "notes": ["The moments are spins alone, and a site's is that within a sphere whose radius is about 0.4 of its atom's shortest bond.", "The polarisation is averaged over about 0.1 eV.", "r²SCAN can give a metal moments that are too large, or that the real one lacks, and can choose the wrong order."], "caution": "Some of these results are doubtful; see the notes after them.", "structure": {"cell": {"a": 7.707, "c": 3.74}, "sites": [["Y", "4g", 0.1672, 0.6672, 0], ["Sc", "2b", 0, 0, 0.5], ["Cu", "4h", 0.3752, 0.8752, 0.5]], "relaxed_in": "r²SCAN", "starting_structure": "a calculated one from the Alexandria database"}, "values": {"magnetic_order": "ferromagnetic", "kind_of_order_is_decided_in_this_method": false, "net_moment_μB_per_formula_unit": 1.73, "magnetisation_T": 0.18, "site_moments_μB": {"Y": 0.14, "Sc": 0.39, "Cu": 0.05}, "spin_polarisation_at_fermi_level_percent": 13, "list_of_orders": [{"order": "parallel spins", "energy_meV_per_magnetic_atom": 0}, {"order": "spins opposed in half of the Sc–Sc pairs at 3.74 Å and none at 5.45 Å", "energy_meV_per_magnetic_atom": 15.0}, {"order": "spins opposed in all of the Sc–Sc pairs at 3.74 Å and none at 5.45 Å (0.2 μB on Sc)", "energy_meV_per_magnetic_atom": 21}, {"order": "spins opposed in none of the Sc–Sc pairs at 3.74 Å and half at 5.45 Å (0.3 μB on Sc)", "energy_meV_per_magnetic_atom": 33}]}, "ground_state": {"method": "r²SCAN", "program": "dft", "energy_above_hull_meV_per_atom": 69}, "notes_on_the_results": {"notes": ["A second start reached a lower form with another magnetic state, so the kind of order isn't decided.", "By their coarse meshes of k-points, the list's energies can be several meV off.", "Started from a learned potential's guess instead, DFT relaxes the crystal into another form, with space group P4/mbm and 22.05 Å³ per atom, which is 17 meV per atom lower, and which the energy above the hull doesn't count. That form has no moments.", "This is the lowest state found from nine collinear starts. The list's distances and energies, per Sc, are from rougher runs with fewer k-points, on the structure relaxed from parallel spins. With the two compared states relaxed and with the full k-points, the best other state of short period (spins opposed in all of the pairs at 3.74 Å and none at 5.45 Å) lies 21 meV per Sc higher. Most of the moment lies outside the spheres of the atoms that count as magnetic, so these energies aren't couplings between those atoms' spins. An order that turns over less often, as with two layers up and two down, or unevenly, as with one spin in four, lies closer to parallel spins, at +12.2 meV per Sc with the full k-points, but isn't counted as the best other state. The list leaves out the state without moments, which lies at +42."]}}